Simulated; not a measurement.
{"material": "amorphous SiO₂/largely crystalline HfO₂ with an oxide layer of 75% Pb and 25% Sc", "family": "dipole layers between amorphous silica and largely crystalline hafnia", "design": {"dopant": "Sc", "codopant": "Pb", "share": 75}, "added_cations_1e14_per_cm2": {"Pb": 5.44, "Sc": 1.81}, "method": "Learned potentials made this structure. NEP89 quenched the two films, and PET-MAD relaxed them, and then, with every mass set to 25 u, melted the middle of the stack at 5000 K, held it at 3200 K for 4.5 ps, cooled it to 1400 K in 9 ps and then to 100 K, and relaxed it. r²SCAN at 500 eV (PAW, Γ point, dipole correction) then relaxed it for up to 12 steps, towards 0.12 eV/Å. Atoms tagged 0 stayed where the potentials put them, and those tagged 2 moved as one body. The undoped stacks' and crystalline oxides' values were calculated beforehand in the DFT code, with the same PAW files. A threshold shift is the vacuum step of a blank, which is the same stack with a layer of HfO₂, less this stack's.", "check_against_measurements": "This method missed its check: for six elements, differences between mean shifts were 0.32 V off, where 0.25 was allowed and predicting no change gives 0.44. That supports a large change's direction, and not its size. The other quantities are unchecked. No measured shift was compared for Pb. Measured with Sc alone, in other stacks: −0.05 V for a whole film of its oxide, with fixed charge taken out (Adachi et al., ECS Transactions 11(4), 157, 2007).", "limits": "There is no silicon channel, gate metal or fixed charge, and the layer was put at the interface by hand. The potentials have no explicit long-range electrostatics. PET-MAD's energies favour large dipoles more than r²SCAN's do, so it probably exaggerates differences between layers. The slab's free faces can set its gap. The melt's height is fixed by an assumed volume for each oxide, which the added thickness mostly repeats.", "note": "This is one small glass. Its step scatters from glass to glass by 0.6 to 1.2 V, depending on the layer, so only the mean of many is a prediction. A state's shares are as the DFT code divides it among the atoms, and another division would give other shares.", "zero_of_the_shifts": "The blank only adds HfO₂ to HfO₂, which should shift nothing, yet its vacuum step lies 0.26 ± 0.05 V from that of the stack with no layer, for an unknown cause. So the zero of these shifts is unsure by about that much, and those from the blank were mostly more negative than the measured ones.", "threshold_shift_of_all_cells_V": {"mean": -0.781, "standard_error": 0.069, "cells": 127, "mean_from_the_stack_with_no_layer": -0.507}, "r2SCAN": {"vacuum_step_hafnia_less_silica_eV": 0.357, "slab_gap_eV": 2.954, "highest_filled_state_shares": {"Si": 0.0, "O": 0.73, "Hf": 0.04, "Pb": 0.22, "Sc": 0.01}, "lowest_empty_state_shares": {"Si": 0.04, "O": 0.43, "Hf": 0.0, "Pb": 0.52, "Sc": 0.0}, "threshold_shift_V": -2.27, "largest_force_left_eV_per_angstrom": 0.087, "dopants": {"Pb": {"effective_coordination_number": 4.15, "oxygen_bond_angstrom": 2.387, "share_of_its_oxygens_on_Si": 0.43, "share_of_its_oxygens_on_Hf": 0.52}, "Sc": {"effective_coordination_number": 4.65, "oxygen_bond_angstrom": 2.078, "share_of_its_oxygens_on_Si": 0.36, "share_of_its_oxygens_on_Hf": 0.64}}, "Si_O_Si_bridges": 44, "oxygens_on_one_Si": 8, "O_O_bonds": 0}, "structure_from_the_learned_potentials": {"cell_angstrom": [10.5, 10.5, 29.0], "elements": "Si Si O O O O Si Si O Si Si Si O O Si O O O O O Si Si Si O Si Si O O Si Si O Si O O O O O Si Si O O O O O O O O O O O Si O Si O O O Si O O O Si O O O O O O O O Si Si O O O O O O O O Hf Hf O Hf Hf O O Hf O O Hf Hf O O O Hf O O O O O O O Hf O O Hf Hf Hf Hf O O Hf Hf O O O Hf Hf O O O O O O Hf O O Hf Hf O O O O Hf O O Hf O O O Hf O Hf O O O O Pb Pb O O Pb Sc Pb Pb Pb O O Sc O O", "tags": "01010001011101111101010101100000111011110001101110110101101000011001101012222211222222211221121212121111111222211221222111212212121221111122111111111111111111111", "positions_angstrom": [[0.085, 1.847, 6.073], [1.044, 8.172, 9.105], [5.733, 1.923, 8.736], [1.287, 3.176, 11.672], [9.48, 2.924, 5.442], [9.494, 8.159, 6.013], [8.336, 3.964, 6.069], [1.515, 9.686, 11.624], [6.788, 7.422, 5.783], [1.454, 1.781, 12.505], [6.739, 1.929, 10.066], [3.884, 8.251, 12.688], [6.843, 3.628, 5.494], [2.804, 1.97, 13.371], [5.935, 8.115, 10.666], [4.328, 8.373, 14.219], [6.174, 6.785, 11.596], [0.024, 9.391, 12.137], [8.656, 5.58, 5.964], [8.615, 7.029, 12.94], [0.212, 9.227, 6.364], [1.492, 3.716, 10.109], [4.4, 2.756, 8.341], [7.373, 2.257, 13.09], [8.275, 7.118, 6.445], [8.561, 7.334, 9.611], [1.814, 8.907, 10.284], [4.267, 8.167, 5.002], [3.259, 9.254, 5.752], [3.869, 7.798, 8.12], [1.657, 8.867, 5.641], [5.261, 3.991, 5.755], [5.003, 3.438, 13.325], [8.307, 5.995, 10.504], [3.884, 2.202, 15.639], [4.216, 2.88, 5.13], [4.968, 8.953, 11.648], [6.949, 0.704, 12.779], [7.659, 6.17, 12.016], [3.166, 3.208, 9.476], [1.594, 2.156, 5.524], [10.28, 0.24, 5.877], [2.362, 7.375, 8.548], [4.927, 7.814, 9.38], [2.592, 9.251, 12.732], [8.092, 7.309, 8.065], [8.283, 1.933, 9.503], [1.739, 0.745, 11.297], [6.266, 3.262, 10.924], [3.715, 9.208, 7.322], [6.437, 3.446, 12.572], [7.461, 8.467, 10.185], [5.203, 6.975, 5.681], [5.417, 4.293, 18.336], [8.313, 3.641, 7.649], [8.3, 10.372, 13.05], [9.87, 10.208, 13.406], [0.012, 2.103, 7.675], [10.179, 7.503, 9.665], [4.516, 6.73, 7.121], [3.172, 1.799, 5.801], [5.078, 5.465, 5.055], [3.427, 1.845, 7.412], [1.848, 5.255, 10.32], [10.474, 3.531, 9.5], [3.462, 0.288, 5.245], [4.916, 3.97, 7.368], [3.388, 6.77, 12.252], [6.618, 0.711, 11.129], [9.313, 2.744, 8.543], [3.68, 3.058, 14.246], [0.502, 9.185, 7.983], [3.656, 6.2, 16.627], [4.41, 4.295, 22.185], [1.933, 2.539, 23.943], [4.742, 6.044, 23.997], [9.992, 2.537, 23.998], [1.933, 6.042, 23.944], [5.799, 9.503, 20.039], [9.536, 5.994, 18.753], [3.299, 9.541, 22.47], [7.182, 9.543, 23.942], [5.887, 7.79, 23.572], [0.635, 4.286, 23.573], [4.409, 0.792, 22.186], [1.882, 7.792, 21.984], [0.634, 7.788, 23.572], [2.981, 0.933, 18.23], [2.87, 4.127, 18.212], [0.638, 0.787, 23.573], [8.55, 9.54, 22.47], [10.032, 9.342, 14.746], [3.057, 2.558, 20.31], [9.662, 0.789, 22.185], [4.399, 2.564, 18.757], [7.132, 7.788, 21.985], [0.545, 9.59, 19.76], [1.933, 9.54, 23.943], [0.487, 2.552, 20.13], [7.184, 6.043, 23.944], [8.226, 1.125, 18.299], [3.051, 9.716, 20.309], [6.87, 4.324, 19.884], [2.209, 10.482, 15.391], [4.603, 9.432, 16.555], [1.534, 7.813, 19.85], [1.612, 4.287, 19.862], [3.298, 6.044, 22.47], [5.884, 0.79, 23.572], [4.741, 9.54, 23.997], [7.18, 2.54, 23.942], [4.387, 9.557, 18.618], [9.509, 2.638, 18.697], [9.992, 6.038, 23.995], [1.882, 4.291, 21.987], [5.765, 6.039, 20.123], [8.549, 2.538, 22.471], [8.549, 6.038, 22.47], [4.739, 2.544, 23.998], [8.256, 9.535, 20.242], [0.288, 4.378, 18.206], [0.446, 1.218, 17.963], [9.66, 4.286, 22.186], [8.316, 2.581, 20.367], [3.299, 2.543, 22.47], [7.132, 0.79, 21.986], [0.464, 6.02, 20.226], [5.884, 4.292, 23.574], [1.891, 1.486, 16.525], [7.129, 4.292, 21.987], [8.288, 6.015, 20.383], [1.882, 0.793, 21.985], [9.66, 7.789, 22.183], [6.938, 7.759, 19.838], [8.162, 7.438, 18.253], [5.471, 0.87, 18.394], [6.966, 0.781, 19.851], [2.98, 7.938, 18.497], [4.41, 7.792, 22.184], [9.992, 9.538, 23.997], [1.629, 0.796, 19.843], [2.997, 5.956, 20.247], [4.249, 6.019, 18.634], [0.413, 7.388, 18.095], [0.196, 1.176, 13.361], [5.465, 7.701, 18.304], [7.25, 4.81, 12.789], [4.054, 5.447, 10.505], [9.421, 9.562, 18.069], [2.905, 4.464, 14.425], [8.273, 4.306, 18.38], [5.514, 7.384, 15.917], [1.902, 4.788, 16.314], [9.174, 7.293, 15.073], [1.412, 5.623, 13.053], [1.984, 8.087, 16.26], [5.795, 2.573, 20.202], [1.113, 3.092, 15.819], [4.184, 10.421, 14.908], [5.712, 0.318, 13.688], [0.804, 6.199, 15.268]]}, "structure_after_r2SCAN": {"cell_angstrom": [10.5, 10.5, 29.0], "elements": "Si Si O O O O Si Si O Si Si Si O O Si O O O O O Si Si Si O Si Si O O Si Si O Si O O O O O Si Si O O O O O O O O O O O Si O Si O O O Si O O O Si O O O O O O O O Si Si O O O O O O O O Hf Hf O Hf Hf O O Hf O O Hf Hf O O O Hf O O O O O O O Hf O O Hf Hf Hf Hf O O Hf Hf O O O Hf Hf O O O O O O Hf O O Hf Hf O O O O Hf O O Hf O O O Hf O Hf O O O O Pb Pb O O Pb Sc Pb Pb Pb O O Sc O O", "tags": "01010001011101111101010101100000111011110001101110110101101000011001101012222211222222211221121212121111111222211221222111212212121221111122111111111111111111111", "positions_angstrom": [[0.085, 1.847, 6.073], [1.076, 8.209, 9.121], [5.733, 1.923, 8.736], [1.265, 3.361, 11.619], [9.48, 2.924, 5.442], [9.494, 8.159, 6.013], [8.336, 3.964, 6.069], [1.57, 9.895, 11.538], [6.788, 7.422, 5.783], [1.502, 1.985, 12.436], [6.777, 1.98, 10.022], [3.919, 8.512, 12.666], [6.843, 3.628, 5.494], [2.85, 2.265, 13.282], [5.95, 8.211, 10.645], [4.368, 8.694, 14.186], [6.218, 6.944, 11.648], [0.096, 9.576, 12.08], [8.656, 5.58, 5.964], [8.666, 7.201, 12.974], [0.212, 9.227, 6.364], [1.505, 3.836, 10.052], [4.4, 2.756, 8.341], [7.481, 2.409, 12.999], [8.275, 7.118, 6.445], [8.574, 7.42, 9.605], [1.853, 9.054, 10.225], [4.267, 8.167, 5.002], [3.259, 9.254, 5.752], [3.869, 7.798, 8.12], [1.657, 8.867, 5.641], [5.261, 3.991, 5.755], [5.074, 3.619, 13.09], [8.321, 6.115, 10.53], [4.083, 2.531, 15.469], [4.216, 2.88, 5.13], [5.006, 9.124, 11.572], [7.054, 0.854, 12.725], [7.721, 6.341, 12.051], [3.175, 3.257, 9.449], [1.594, 2.156, 5.524], [10.28, 0.24, 5.877], [2.362, 7.375, 8.548], [4.921, 7.804, 9.392], [2.662, 9.55, 12.661], [8.092, 7.309, 8.065], [8.315, 1.889, 9.462], [1.776, 0.956, 11.208], [6.424, 3.377, 10.81], [3.715, 9.208, 7.322], [6.559, 3.591, 12.454], [7.464, 8.567, 10.124], [5.203, 6.975, 5.681], [5.789, 4.891, 18.287], [8.313, 3.641, 7.649], [8.389, 10.516, 13.015], [9.962, 10.386, 13.362], [0.012, 2.103, 7.675], [10.195, 7.578, 9.688], [4.516, 6.73, 7.121], [3.172, 1.799, 5.801], [5.078, 5.465, 5.055], [3.427, 1.845, 7.412], [1.896, 5.37, 10.224], [10.481, 3.603, 9.439], [3.462, 0.288, 5.245], [4.916, 3.97, 7.368], [3.367, 7.048, 12.238], [6.664, 0.796, 11.103], [9.313, 2.744, 8.543], [3.787, 3.362, 14.095], [0.502, 9.185, 7.983], [3.991, 6.696, 16.567], [4.793, 4.925, 22.127], [2.316, 3.17, 23.885], [5.125, 6.675, 23.939], [10.375, 3.167, 23.94], [2.316, 6.672, 23.886], [6.164, 10.106, 19.958], [9.911, 6.603, 18.706], [3.682, 10.172, 22.412], [7.565, 10.173, 23.884], [6.27, 8.421, 23.514], [1.019, 4.917, 23.514], [4.793, 1.423, 22.128], [2.265, 8.422, 21.926], [1.018, 8.418, 23.513], [3.33, 1.518, 18.183], [3.239, 4.678, 18.16], [1.021, 1.418, 23.515], [8.933, 10.17, 22.412], [10.156, 9.545, 14.707], [3.428, 3.167, 20.265], [10.045, 1.419, 22.127], [4.767, 3.165, 18.725], [7.515, 8.418, 21.926], [0.92, 10.189, 19.735], [2.316, 10.17, 23.885], [0.855, 3.182, 20.074], [7.567, 6.673, 23.886], [8.578, 1.76, 18.24], [3.433, 10.331, 20.243], [7.244, 4.939, 19.829], [2.301, 10.893, 15.414], [4.852, 9.969, 16.465], [1.908, 8.422, 19.808], [1.988, 4.894, 19.821], [3.682, 6.674, 22.412], [6.268, 1.421, 23.514], [5.124, 10.171, 23.939], [7.563, 3.17, 23.884], [4.736, 10.157, 18.553], [9.87, 3.252, 18.646], [10.376, 6.668, 23.937], [2.265, 4.921, 21.929], [6.132, 6.657, 20.058], [8.932, 3.168, 22.413], [8.932, 6.669, 22.412], [5.122, 3.174, 23.94], [8.628, 10.158, 20.162], [0.685, 5.009, 18.124], [0.775, 1.776, 17.98], [10.043, 4.917, 22.128], [8.694, 3.215, 20.304], [3.682, 3.173, 22.412], [7.515, 1.42, 21.928], [0.834, 6.627, 20.18], [6.267, 4.922, 23.515], [2.172, 1.95, 16.521], [7.512, 4.922, 21.929], [8.659, 6.638, 20.32], [2.265, 1.423, 21.927], [10.043, 8.42, 22.125], [7.31, 8.374, 19.77], [8.532, 8.034, 18.182], [5.823, 1.47, 18.331], [7.326, 1.391, 19.788], [3.34, 8.527, 18.431], [4.794, 8.423, 22.125], [10.375, 10.168, 23.939], [1.989, 1.396, 19.82], [3.377, 6.558, 20.18], [4.628, 6.626, 18.583], [0.771, 8.006, 18.05], [0.264, 1.36, 13.301], [5.832, 8.305, 18.222], [7.346, 4.944, 12.756], [4.071, 5.497, 10.708], [9.783, 10.174, 18.009], [3.117, 4.812, 14.298], [8.65, 4.923, 18.32], [5.786, 7.934, 15.828], [2.22, 5.253, 16.333], [9.339, 7.519, 15.12], [1.436, 5.867, 13.116], [2.231, 8.528, 16.209], [6.171, 3.182, 20.148], [1.399, 3.566, 15.826], [4.266, 10.8, 14.817], [5.808, 0.514, 13.617], [1.032, 6.574, 15.241]]}, "run_times": ["melt and quench of 2 cells with the learned potential PET-MAD, 64 runs (161 atoms): 2,574 to 8,389 s each on 4 vCPUs (AMD EPYC, Intel Xeon).", "r²SCAN relaxation, 128 runs (161 atoms): 114 to 1,259 s each on 16 vCPUs (AMD EPYC, Intel Xeon).", "HSE06 single point, 4 runs (161 atoms): 429 to 962 s each on 16 vCPUs (AMD EPYC, Intel Xeon)."]}